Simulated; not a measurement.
{"formula": "RbC2O2", "space_group": "C2/m", "property": "large polarons", "method": {"name": "r²SCAN, by Fröhlich's model and Feynman's solution of it, from the band masses, the Born charges and the vibrations at Γ", "program": "dft", "known_error": "In our tests on six simple semiconductors and halides, the electrons' coupling lay within 20% of the value that follows from measurements in five (listed by Devreese, arXiv:cond-mat/0004497) and was half of it in CuCl (whose measured phonon we took from memory), and holes, edges of d or f bands and compounds of Pb, Bi or Po weren't tested."}, "notes": ["Masses are in electron masses, at the polar phonons' energy from each band edge, and α is the Fröhlich coupling. The model leaves out short-range forces, which can trap a carrier whatever its α.", "Here k is in the reciprocal vectors of the cell that is given.", "The remaining notes are on the crystal's structure and ground state.", "The gap in r²SCAN is typically 20 to 30% too narrow, by our tests."], "caution": "Some of these results are doubtful; see the notes after them.", "values": {"electron_frohlich_coupling": null, "electron_polaron_binding_meV": null, "electron_polaron_mass_m_e": null, "hole_frohlich_coupling": 11.4, "hole_polaron_binding_meV": null, "hole_polaron_mass_m_e": null, "mean_longitudinal_polar_phonon_meV": 31}, "structure": {"cell": {"a": 10.587, "b": 6.816, "c": 4.544, "beta": 92.59}, "sites": [["Rb", "4i", 0.1541, 0, 0.2942], ["C", "8j", 0.0508, 0.3918, 0.894], ["O", "8j", 0.1114, 0.26, 0.7706]], "relaxed_in": "r²SCAN", "starting_structure": "a calculated one from the Materials Project"}, "ground_state": {"method": "r²SCAN", "program": "dft", "energy_above_hull_meV_per_atom": 247, "magnetic_order": "none"}, "notes_on_the_results": {"notes": ["ε∞ is 2.60 and ε₀ is 5.49, and 1/ε∞ − 1/ε₀, as a mean over directions, is 0.206. The longitudinal polar modes that screen most lie between 17 and 198 meV. One mean stands for them only roughly.", "Electrons, at the zone-boundary point k = (1, 0, 0): the conductivity mass is 3.7, and α uses ⟨√m⟩² = 3.9. Summed over the polar modes, α is 9.26, and with a mean phonon of 32 meV the length √(ħ/2mω) is 5.5 Å. The polaron is bound by 378 meV, and its mass is 420. The polaron's binding and mass are unsure, since so strongly coupled a carrier may well trap itself and hop, which a large polaron's model doesn't describe. None of these numbers for the electrons counts as a value, since in r²SCAN another valley at the zone-boundary point k = (0.5, 0.5, 0), or a flat stretch of the band, lies within 0.05 eV of their edge, and the model leaves that out.", "Holes, at a point near k = (0, 0.41, 0.5): the conductivity mass is 4.0, and α uses ⟨√m⟩² = 5.3. Summed over the polar modes, α is 11.36, and with a mean phonon of 30 meV the length √(ħ/2mω) is 4.9 Å. The polaron is bound by 500 meV, and its mass is 2900. With the band's anisotropy, the coupling is taken to add to the polaron's mass as α = 14.67 would in a round band. By direction and band, the masses run from about 1.7 to 18 or more, so one mass stands for them only roughly. The polaron's binding and mass count as no value, since so strongly coupled a carrier may well trap itself and hop, which a large polaron's model doesn't describe."]}, "run_times": {"this_property": ["r²SCAN DFPT Γ-point phonons, permittivity and Born charges with their ground state (10 atoms, 60 k-points, further k-points of its own for the field's response): 20 s on 16 vCPUs (Intel Xeon).", "r²SCAN single point with band energies, 3 runs (10 atoms, 60 k-points): from 9 s (bands at 7 k-points) to 21 s (bands at 105 k-points) on 4 vCPUs (Intel Xeon), summing to 40 s.", "r²SCAN single point with band energies (10 atoms, 60 k-points, bands at 196 k-points): 12 s on 16 vCPUs (Intel Xeon).", "Together these used 11 vCPU-minutes."]}}